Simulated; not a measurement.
{"property": "capture of carriers at a defect's level", "host": "Hf₀.₅Zr₀.₅O₂ in hafnia's polar orthorhombic form, with Hf and Zr in alternate (001) planes", "formula": "HfZrO4", "space_group": "Pc", "defect": "F on a site of O next to Ga on a site of Hf", "symbol": "F_O–Ga_Hf", "level": "(+1/0)", "lies_on": "site 2 of O's 4 kinds (2 Hf and 1 Zr at a mean 2.11 Å in the crystal)", "series": ["Capture at the levels of F_O–Ga_Hf in Hf₀.₅Zr₀.₅O₂ in hafnia's polar orthorhombic form, with Hf and Zr in alternate (001) planes", "Capture at the (+1/0) level of F_O in Hf₀.₅Zr₀.₅O₂ in hafnia's polar orthorhombic form, with Hf and Zr in alternate (001) planes, alone and with a neighbouring defect", "Capture at the (+1/0) level of Ga_Hf in Hf₀.₅Zr₀.₅O₂ in hafnia's polar orthorhombic form, with Hf and Zr in alternate (001) planes, alone and with a neighbouring defect"], "method": "Every value is calculated by DFT, and not measured, in our plane-wave PAW DFT code. Each is under its method's name: the screened hybrid HSE06; DD-r²SCAN, which is r²SCAN with a share of 1/ε∞ = 0.205 of unscreened exact exchange; the middle-range hybrid HISS; or plain r²SCAN, whose gap is too narrow. The cell has 144 sites, on r²SCAN's lattice, with one mean-value k-point and smooth cutoffs centred on 510 eV (HSE06 and HISS) and 570 eV (DD-r²SCAN and r²SCAN). Each charge's start came from a search of many sites, shapes and spins in r²SCAN and HSE06, on an earlier build. HSE06 relaxed those starts. To find two states that a downhill path joins, one charge's structure is then given the other charge and relaxed. Each method relaxed both states at those spins, and followed each along the line through the minima, with closed shells kept unpolarised. Lower electronic states were searched for at both minima's structures, and not at the other points. The points take a looser SCF tolerance than the default, which moved a test's energy by under 0.2 meV. Where the carrier leaves its orbital on the defect, the difference of the two curves is extended as a straight line. Levels have Kumagai and Oba's correction (Phys. Rev. B 89, 195205), and count from that method's own band edges. The ions beyond the cell are added, as a second vibration that a point charge displaces, to the relaxation energies, Huang–Rhys factors, light, barriers and cross-sections. Cross-sections follow Alkauskas, Yan and Van de Walle (Phys. Rev. B 90, 075202), on each method's anharmonic curves. All take HSE06's electron–phonon coupling with the bands within 26 meV of the edge, uncorrected for the cell's charge, and a point charge's Sommerfeld factor at HSE06's harmonic mean mass. That analysis is by our own code. There is no spin–orbit coupling, dispersion term, vibrational entropy or narrowing of the gap by vibrations.", "lab_check": {"result": "This kind missed most of the marks that were set before it was compared with measurements. Only its levels passed. The figures are HSE06's, mostly for Si, Ge and GaN, and no gate oxide or silicon nitride was checked.", "levels": "Passed in HSE06 and DD-r²SCAN, and missed in the other two. 55 of 57 were found, and missed by 0.13 eV on average (10% of the gap), and by up to 0.67. DD-r²SCAN's missed by 0.13, HISS's by 0.18 and r²SCAN's by 0.28. Differences within a host missed by 0.14 eV, which is 90% of their mean size, though those over 0.2 eV had the right sign in 93% of pairs. The only three in oxides (Ga₂O₃ and ZnO) were all about 0.4 eV too shallow (34 to 71% of their depth). HSE06's gaps of GaN and AlN are 8% too narrow, and the other hybrids' 5 to 16% too wide. Oxides' gaps may be further off.", "relaxation_energies": "Missed. 20 were too large by 0.17 eV on average (53% of the measured mean), as an offset and not a factor, and the other hybrids' were larger still. In GaN about 0.07 eV of that comes from how the measured ones are defined. Changes within a host were good to 28%, and those over 0.1 eV had the right sign in 96% of pairs. Ten phonon energies were 37% too low, largely as they leave out the ions beyond the cell.", "light": "Missed. All 16 energies were too low, by 0.45 eV on average (17%; DD-r²SCAN's missed by 12% and HISS's by 11%) and by up to 1.3 in ZnO, though changes over 0.2 eV within a host all had the right sign. Ten widths in GaN were within 11% on average, but their order was unreliable.", "cross_sections": "Missed badly. 30 of 44 got a value. The 16 that release under three times their relaxation energy were off by a median factor of 10, and by up to 10⁵. The other 14 were off by a median factor of about 6,000, and by up to 10¹⁰ or more, nearly all too low, as were all 7 at attractive centres.", "barriers": "Missed. The cross-sections' own had a value for only 11, which missed by 0.02 eV on average, or as much as their size. Of the 16 classical barriers on the curves, 8 were under 0.1 eV, and the rest were 0.12 to 2.3 eV. So a high barrier or a small cross-section here doesn't show that the real capture is slow."}, "known_error": "A random sample, of 69 levels of 25 defects, was repeated in HSE06 in a cell about twice as large, at one k-point. In gaps over 2 eV the levels moved by 0.3% of the gap on average, the relaxation energies by 1.5% of their mean and the barriers by 5% of theirs. In narrower gaps those were 1.3%, 7% and 27%, the last mostly in a few cases. Cross-sections typically moved under twofold, but at worst by over 10⁵ (in Ge). By the later, fuller set of those repeats, about one in nine distances between the minima, and one in seven Huang–Rhys factors, moved by 10% or more. Searching 26 crossings in all coordinates changed their barriers by about 20% of their mean, and lowered 5 by over 0.1 eV. In a small cell, VASP's HSE06 repeated 172 sums of the two relaxation energies to 0.3% of their mean in the wider gaps, and to 0.5% in the narrower. In one more it ended in another electronic state, and was 55% higher. A barrier that rests on an extended curve is rough. Searching 61 defects again, with three times the random moves, found a lower state at 7 of their 183 stable charges (4%).", "definitions": "Q is the mass-weighted distance along the straight line from the higher charge's minimum (x = 0) to the lower's (x = 1). A charge's relaxation energy is its energy at the other's structure above its own minimum. Its phonon energy is from the cell's curvature along Q about that minimum, and its Huang–Rhys factor counts the phonons in its relaxation. A barrier on the curves is the least classical energy at which the two states meet, with the carrier at its band's edge. Tunnelling or a crossing off the line can make a real activation energy far lower, and a repulsive centre's field adds to it. Marcus's is (released − λ)²/4λ, for the mean relaxation energy λ, where the two are within twofold. A capture is inverted if it releases more than the final charge's relaxation energy. Light's energies are vertical ones, between the level and that band's edge. They're given where they lie in the gap and both charges keep the carrier on the defect, and don't show that it glows. A width is at half height, for a Gaussian. It takes one vibration along the line for all those in the cell, and so is narrower than they would give wherever soft and stiff ones both take part. A cross-section is for direct capture by many phonons alone, into one final structure, and is the coefficient over √(3kT/m), with the density-of-states mass. It leaves out capture through excited or hydrogen-like states, other vibrations, Auger capture and light, so a real one can be far larger. The carrier is taken to be in its band, though many oxides trap holes by themselves. A host's atom between the sites, with an empty site beside it, has sometimes just swung aside by about 1 Å, with its bonds whole. A small v is a vacancy.", "notes_with_values_in_HSE06_unless_they_name_another_method": ["In this host HSE06 traps a hole with no defect, about 0.35 eV from its band's edge. So a defect binds one only by as much as its level is deeper than that.", "Some of these results are doubtful; see the notes after them."], "band_gap_eV": {"HSE06": 5.62, "DD-r²SCAN": 6.33, "HISS": 6.49, "r²SCAN": 4.47}, "level_above_valence_band_eV": {"HSE06": 0.66, "DD-r²SCAN": 1.09, "HISS": 1.22, "r²SCAN": -0.03}, "distance_between_the_minima_u½Å": {"HSE06": 3.37, "DD-r²SCAN": 3.46, "HISS": 3.61, "r²SCAN": 2.84}, "longest_move_of_an_atom_Å": {"HSE06": 0.26, "DD-r²SCAN": 0.26, "HISS": 0.29, "r²SCAN": 0.21}, "part_of_each_relaxation_energy_from_ions_beyond_the_cell_eV": 0.29, "states": [{"charge": 1, "net_spin_μB": 1, "structure_in_HSE06": "One F lies on a 3-fold site of O, with 1 Hf at 2.08 Å, 1 Zr at 2.20 Å, 1 Ga at 2.44 Å and 4 O at 2.49 to 2.66 Å. One Ga lies on a 7-fold site of Hf, with 5 O at 1.89 to 2.05 Å and 1 F at 2.44 Å. Those two atoms are 2.44 Å apart.", "relaxation_is_a_rough_one_from_an_extended_curve_in": "HSE06, DD-r²SCAN and r²SCAN", "relaxation_energy_eV": {"HSE06": 1.19, "DD-r²SCAN": 1.35, "HISS": 1.51, "r²SCAN": 0.94}, "phonon_energy_meV": {"HSE06": 28, "DD-r²SCAN": 28, "HISS": 29, "r²SCAN": 25}, "Huang_Rhys_factor": {"HSE06": 36.0, "DD-r²SCAN": 41.0, "HISS": 46.0, "r²SCAN": 30.0}}, {"charge": 0, "net_spin_μB": 0, "structure_in_HSE06": "One F lies on a 3-fold site of O, with 1 Hf at 2.07 Å, 1 Zr at 2.20 Å, 1 Ga at 2.44 Å and 3 O at 2.48 to 2.67 Å. One Ga lies on a 7-fold site of Hf, with 5 O at 1.91 to 2.34 Å and 1 F at 2.44 Å. Those two atoms are 2.44 Å apart.", "relaxation_energy_eV": {"HSE06": 1.4, "DD-r²SCAN": 1.46, "HISS": 1.57, "r²SCAN": 1.14}, "phonon_energy_meV": {"HSE06": 31, "DD-r²SCAN": 31, "HISS": 31, "r²SCAN": 31}, "Huang_Rhys_factor": {"HSE06": 40.0, "DD-r²SCAN": 42.0, "HISS": 45.0, "r²SCAN": 31.0}}], "electron_capture": {"reaction": "F_O–Ga_Hf(+1) + e⁻ → F_O–Ga_Hf(0)", "centre": "attractive", "energy_released_eV": {"HSE06": 4.96, "DD-r²SCAN": 5.24, "HISS": 5.27, "r²SCAN": 4.49}, "barrier_on_the_curves_eV": {"HSE06": "over 2.5", "DD-r²SCAN": "over 2.5", "HISS": "over 2.5", "r²SCAN": "over 2.5"}, "Marcus's_barrier_eV": {"HSE06": "over 2.5", "DD-r²SCAN": "over 2.5", "HISS": 2.26, "r²SCAN": "over 2.5"}, "emitted_light_eV": {"HSE06": 3.56, "DD-r²SCAN": 3.77, "HISS": 3.7, "r²SCAN": 3.36}, "its_width_at_0_K_eV": {"HSE06": 0.55, "DD-r²SCAN": 0.55, "HISS": 0.56, "r²SCAN": 0.54}, "doubts_on_the_cross_section": "In HSE06 the capture releases over three times its relaxation energy, where one vibration gives far too little, and other routes usually take over. An attractive centre often captures much faster through its hydrogen-like states.", "direct_multiphonon_cross_section_at_300_K_cm²": {"HSE06": "under 1e-24", "DD-r²SCAN": "under 1e-24", "HISS": "under 1e-24", "r²SCAN": "under 1e-24"}, "in_HSE06": {"coupling_eV_per_u½Å": 0.011, "coupling_taken_at": "F_O–Ga_Hf(+1)", "Sommerfeld_factor_at_300_K": 9.2}}, "hole_capture": {"reaction": "F_O–Ga_Hf(0) + h⁺ → F_O–Ga_Hf(+1)", "centre": "neutral", "energy_released_eV": {"HSE06": 0.66, "DD-r²SCAN": 1.09, "HISS": 1.22, "r²SCAN": -0.03}, "barrier_rests_on_an_extended_curve_in": "HSE06, DD-r²SCAN and r²SCAN", "barrier_on_the_curves_eV": {"HSE06": 0.07, "DD-r²SCAN": 0.01, "HISS": 0.02}, "Marcus's_barrier_eV": {"HSE06": 0.08, "DD-r²SCAN": 0.02, "HISS": 0.02, "r²SCAN": 0.27}, "absorbed_light_that_frees_the_carrier_eV": {"HSE06": 2.06, "DD-r²SCAN": 2.56, "HISS": 2.79, "r²SCAN": 1.11}, "direct_multiphonon_cross_section_at_300_K_cm²": {"HSE06": 1.7e-15, "DD-r²SCAN": 1.5e-14, "HISS": 1.4e-14, "r²SCAN": 5.6e-19}, "its_range_among_the_hybrids_in_decades": 0.9, "in_HSE06": {"coupling_eV_per_u½Å": 0.027, "coupling_taken_at": "F_O–Ga_Hf(+1)", "Sommerfeld_factor_at_300_K": 1.0, "coefficient_at_300_K_cm³_per_s": 1.3e-08, "cross_section_cm²": {"150 K": 1e-15, "450 K": 2.3e-15}, "its_activation_energy_near_300_K_eV": 0.02}}, "agreement_between_methods": {"the_level_lies": {"in the gap's lower half": "HSE06, DD-r²SCAN and HISS", "outside the gap": "r²SCAN"}, "the_lower_barrier_on_the_curves_is": {"the hole's": "HSE06, DD-r²SCAN, HISS and r²SCAN"}, "the_electron's_capture_is": {"inverted": "HSE06, DD-r²SCAN, HISS and r²SCAN"}, "the_hole's_capture_is": {"not inverted": "HSE06, DD-r²SCAN, HISS and r²SCAN"}, "range_of_λ_among_the_hybrids_as_percent_of_its_mean": 17}, "atoms_in_HSE06": {"orbital_that_takes_the_carrier": "By Löwdin's projections at x = 0.5 and one k-point, which can make like atoms differ, it has 72% on O4 (mostly p) and 6% on O9 (mostly p), and 3% on the half of the atoms that is furthest from the defect.", "bonds_and_near_distances_that_change_most_Å_from_+1_to_0": ["O5–Ga1 2.050 → 2.336", "Zr2–O4 2.372 → 2.151", "Hf2–O4 2.409 → 2.193", "Zr2–O10 2.191 → 2.310", "O4–Ga1 2.014 → 1.905", "Hf2–O11 2.053 → 2.131"], "columns": "atom | place at x = 0, in Å from the defect's middle | move to x = 1, in Å | moments at x = 0 and 1, in μB | Bader charges likewise", "nearest_atoms": ["F1 | 0.90 -0.64 -0.51 | 0.01 -0.03 -0.02 | 0.00 0.00 | -0.81 -0.81", "Ga1 | -0.90 0.64 0.51 | -0.14 -0.19 -0.10 | 0.01 0.00 | 2.05 2.03", "O1 | -2.27 1.49 1.50 | -0.01 -0.03 -0.03 | 0.00 0.00 | -1.36 -1.37", "O2 | -0.36 -0.56 1.95 | 0.00 0.02 0.02 | 0.03 0.00 | -1.35 -1.35", "O3 | 0.04 1.65 -0.91 | -0.05 -0.06 0.01 | 0.00 0.00 | -1.37 -1.37", "O4 | -1.74 -0.94 -0.41 | -0.05 -0.14 -0.03 | 0.83 0.00 | -0.80 -1.36", "O5 | 0.34 1.85 1.59 | 0.01 0.03 0.02 | 0.00 0.00 | -1.37 -1.36", "Hf1 | 1.77 -2.33 0.33 | 0.00 -0.01 0.00 | 0.00 0.00 | 2.80 2.80", "Zr1 | 1.38 0.51 -2.32 | -0.01 0.00 0.00 | 0.00 0.00 | 2.75 2.75", "O6 | -2.65 1.57 -1.06 | -0.03 0.04 -0.01 | 0.03 0.00 | -1.33 -1.34", "O7 | 3.44 -1.22 -0.44 | 0.00 0.00 -0.01 | 0.00 0.00 | -1.38 -1.38", "O8 | 0.11 -3.14 -0.96 | 0.03 -0.05 0.00 | 0.02 0.00 | -1.38 -1.39", "Zr2 | -1.22 -2.23 -2.34 | -0.03 0.07 0.11 | 0.00 0.00 | 2.73 2.74", "O9 | -4.39 -0.55 -0.44 | -0.07 0.02 0.01 | 0.04 0.00 | -1.36 -1.38", "Hf2 | -3.62 -2.23 0.35 | 0.09 0.06 -0.04 | 0.00 0.00 | 2.77 2.78", "O10 | 0.33 -3.21 -3.53 | 0.01 0.00 0.01 | 0.00 0.00 | -1.38 -1.39", "O11 | -4.93 -3.24 1.57 | 0.02 0.02 -0.02 | 0.00 0.00 | -1.38 -1.39"]}, "curves_in_HSE06": {"columns": "x | Q in u½Å | the cell's energy in eV above its own minimum, of F_O–Ga_Hf(+1) | of F_O–Ga_Hf(0). Brackets mark a point that the curve leaves out, as one charge's electrons are changing their state there or before it, and a dash one that wasn't obtained.", "points": ["-1.42 | -4.79 | 2.649 | 6.483", "-1.09 | -3.66 | 1.432 | 4.694", "-0.74 | -2.48 | 0.620 | 3.236", "-0.37 | -1.26 | 0.151 | 2.045", "0.00 | 0.00 | 0.000 | 1.116", "0.25 | 0.84 | 0.064 | 0.644", "0.50 | 1.68 | 0.247 | 0.295", "0.75 | 2.53 | 0.527 | 0.076", "1.00 | 3.37 | (0.751) | 0.000", "1.34 | 4.52 | (0.889) | 0.156", "1.66 | 5.60 | (1.330) | 0.621", "1.97 | 6.65 | (2.106) | 1.424", "2.28 | 7.69 | (3.280) | 2.627"]}, "host_crystal": {"primitive_cell_Å": ["0.0000 5.0511 0.0000", "-0.0077 0.0000 5.0781", "5.2654 0.0000 -0.0080"], "supercell_matrix": [[-2, 1, -1], [1, -2, -1], [-1, -2, 1]], "nearest_image_Å": 12.5, "means_over_directions_in_r²SCAN": {"optical_permittivity": 4.88, "static_permittivity": 23.6, "mean_longitudinal_optical_phonon_meV": 83}, "masses_of_one_band_and_valley_in_HSE06": {"electron": {"density_of_states": 1.8, "harmonic_mean": 1.8}, "hole": {"density_of_states": 2.5, "harmonic_mean": 1.7}}}, "notes_on_the_results": {"notes_with_values_in_HSE06_unless_they_name_another_method": ["The search for starts, in HSE06 or r²SCAN, met a state well under its own lowest F_O–Ga_Hf(+1), at this charge or another, in which the host had rearranged further or another defect had formed. That state wasn't taken as a start.", "In r²SCAN the level lies outside the gap, so one of the two charges would give up its carrier to a band.", "With no defect, this host traps two holes in HSE06 as an O–O bond, and this level is little deeper than that, if at all. "]}, "run_times": ["HSE06 relaxation and search for lower electronic states in our DFT code, 3 runs (144 atoms): 30 to 35 s each on one H100.", "HSE06 in our DFT code: both charges' relaxations, the points of both curves, and the searches for lower electronic states (144 atoms): 277 s on one H100.", "HSE06 relaxation of the perfect supercell, and band edges in the primitive cell, in our DFT code (144 atoms): 24 s on one H200.", "HSE06 electron–phonon couplings with the band edges in our DFT code (144 atoms): 124 s on one H100.", "DD-r²SCAN in our DFT code: both charges' relaxations, the points of both curves, and the searches for lower electronic states (144 atoms): 309 s on one H100.", "DD-r²SCAN relaxation of the perfect supercell, and band edges in the primitive cell, in our DFT code (144 atoms): 31 s on one H200.", "HISS in our DFT code: both charges' relaxations, the points of both curves, and the searches for lower electronic states (144 atoms): 299 s on one H100.", "HISS relaxation of the perfect supercell, and band edges in the primitive cell, in our DFT code (144 atoms): 34 s on one H200.", "r²SCAN in our DFT code: both charges' relaxations, the points of both curves, and the searches for lower electronic states (144 atoms): 1,006 s on 32 vCPUs (Intel Xeon 6975P-C).", "r²SCAN relaxation of the perfect supercell, and band edges in the primitive cell, in our DFT code (144 atoms): 30 s on 32 vCPUs (AMD EPYC)."]}